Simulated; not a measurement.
{"formula": "FeAl", "space_group": "Imma", "property": "plasma frequency and Fermi velocity", "method": {"name": "r²SCAN", "program": "The DFT code and BoltzTraP2 26.3.1", "known_error": "In our tests on 28 metals, its plasma frequencies missed the measured ones by 13% in the median and were mostly too high, most of all in the magnets Fe and FeSn, at 1.7 and 2.6 times the measured."}, "notes": ["BoltzTraP2 interpolated the bands from 551 irreducible k-points. The sums over the Fermi surface are at 300 K, without spin–orbit coupling, averaged over magnetic domains. The plasma frequency is Drude's, unscreened. All electrons are taken to have one mean free path λ, which isn't calculated. Correlations that make electrons heavier are left out.", "These are the figures of the magnetic order that is given, and can change much with that order.", "The remaining notes are on the crystal's structure and ground state.", "r²SCAN puts the magnetic metals Cr, Fe and Co too low in energy beside many of their compounds, so one that has been made can seem unstable, most of all where that element is among its competing phases.", "A non-collinear magnetic order, of which none was calculated, may be lower.", "r²SCAN can give a metal moments that are too large, or that the real one lacks, and can choose the wrong order."], "caution": "The crystal's structure or ground state is in some doubt; see the notes after the results.", "values": {"plasma_frequency_eV": 2.6, "rms_fermi_velocity_1e5_m_per_s": 2.84, "resistivity_times_mean_free_path_1e-16_ohm_m2": 21.9, "lowest_plasma_frequency_eV": 2.56, "highest_plasma_frequency_eV": 2.65, "resistivity_times_mean_free_path_along_best_axis_1e-16_ohm_m2": 21.6, "resistivity_times_mean_free_path_along_worst_axis_1e-16_ohm_m2": 22.3}, "structure": {"cell": {"a": 3.106, "b": 4.005, "c": 8.205}, "sites": [["Fe", "4e", 0, 0.25, 0.1391], ["Al", "4e", 0, 0.25, 0.6141]], "relaxed_in": "r²SCAN", "starting_structure": "a calculated one from the Alexandria database"}, "ground_state": {"method": "r²SCAN", "program": "dft", "energy_above_hull_meV_per_atom": 4, "magnetic_order": "antiferromagnetic"}, "notes_on_the_results": {"notes": ["The plasma frequency is 2.65 eV along a, 2.59 along c and 2.56 along b, with a root mean square of 2.60. On their own k-mesh, these sums have 0.41 states per eV and atom at the Fermi level.", "The resistivity times λ is 21.6 × 10⁻¹⁶ Ω m² along c, 22.0 along b and 22.3 along a, with a harmonic mean of 21.9.", "The remaining notes are on the crystal's structure and ground state.", "In its magnetic order, a distortion strains the crystal by up to 1.0%, which is averaged out in the structure that is given."]}, "run_times": {"this_property": ["r²SCAN single point with band energies, 3 runs (8 atoms, 2,304 k-points, spin-polarised): from 22 s (bands at 551 k-points) to 25 s (bands at 320 k-points) on 16 vCPUs (AMD EPYC), summing to 72 s.", "BoltzTraP2, band interpolation and Boltzmann transport, 2 runs (8 atoms, 8 bands): 4 s (198 irreducible k-points) and 4 s (551 irreducible k-points) on 4 vCPUs (Intel Xeon).", "Together these used 20 vCPU-minutes."]}}